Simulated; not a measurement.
{"formula": "CuS", "space_group": "P6_3/mmc", "property": "Bader charges", "method": {"name": "r²SCAN, with Bader's analysis of the density", "program": "our DFT code", "known_error": "In our tests on over 100 crystals, our DFT code's and VASP's mean charges of an element differed by 0.01 e in the median, and by about 0.3 e at most, in perchlorates, where our DFT code's match a calculation with all the electrons."}, "notes": ["Sites are numbered by element in the order of the structure's list, and are given only where an element's atoms differ by 0.05 e or more.", "A Bader charge is not an oxidation state: in a salt it's usually smaller, and in an alloy it also counts how the atoms share the space.", "Our own script averages the atoms' charges, and gives any maximum of the density on a bond between two like atoms of a non-metal or metalloid to those atoms.", "Electrons between the atoms, as in an electride, count as an atom's unless the density has a maximum there.", "The remaining notes are on the crystal's structure and ground state.", "A real form can lie above another if it is made at high pressure or temperature. DFT can also misrank two forms, as r²SCAN puts rutile above anatase, and hcp Co above bcc."], "caution": "The crystal's structure or ground state is in some doubt; see the notes after the results.", "values": {"mean_charges_e": {"Cu": 0.56, "S": -0.56}, "charges_of_unlike_sites_e": {"S1": -0.84, "S2": -0.43}, "mean_basin_volumes_Å3": {"Cu": 13.2, "S": 20.3}}, "structure": {"cell": {"a": 3.771, "c": 16.34}, "sites": [["Cu", "2c", "1/3", "2/3", 0.25], ["Cu", "4f", "1/3", "2/3", 0.6071], ["S", "2d", "1/3", "2/3", 0.75], ["S", "4e", 0, 0, 0.0643]], "relaxed_in": "r²SCAN", "starting_structure": "a measured one from the Crystallography Open Database"}, "ground_state": {"method": "r²SCAN", "program": "our DFT code", "energy_above_hull_meV_per_atom": 8, "magnetic_order": "none"}, "notes_on_the_results": {"notes": ["The remaining notes are on the crystal's structure and ground state.", "The crystal lies 8 meV per atom above another structure of this formula, one from our own calculations in space group R-3m."]}, "run_times": {"this_property": ["Our DFT code, r²SCAN single point with Bader charges (12 atoms, 507 k-points): 21 s on 4 vCPUs (AMD EPYC)."]}}